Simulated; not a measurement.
{"material": "amorphous Si₆₅B₂₅Mg₁₀ oxynitride with 59% N", "family": "silicate glasses and oxynitrides", "design": {"base": "Si", "second": "Mg", "second_percent": 10, "third": "B", "third_percent": 25, "fourth": null, "fourth_percent": 0, "nitrogen": 59}, "nominal_atomic_percent": {"B": 10.55, "Mg": 4.22, "N": 34.11, "O": 23.71, "Si": 27.42}, "method": "The learned potential PET-MAD-S 1.6 cooled 6 melts of about 100 atoms (starting temperature 3800 to 4300 K) at 110 to 120 K/ps, with its pressure corrected to DFT's, to 45% of their starting temperature, and then to 300 K in a few ps. r²SCAN+rVV10 then relaxed each glass's atoms and volume at 0 K. Springs kept the hot anions from pairing. So fast a quench leaves more disorder than a real glass has, and the composition may really crystallise or unmix. VASP then calculated the cells in r²SCAN+rVV10 at one k-point, without spin. A cell counts as relaxed if no force is over 0.15 eV/Å. A learned potential proposes how the ions follow a strain or a field, and directions in which it slides are pinned. That can leave one cell's modulus a fifth too high. The moduli are Voigt's averages, an upper bound. Neighbours are counted within 1.32 times the cation's usual distance to its three nearest anions, and their means are over the cations. The mean bond length averages each kind of bond's median. The formation energy is from the elements' crystals and molecules, whose runs had their own cutoff and k-meshes, with no correction. The electrons' responses are plain r²SCAN's. The spectrum is of independent electrons on a finer mesh, with the empty bands raised by HSE06's shift. Tauc's line is fitted where α is 30,000 to 200,000 per cm, and no gap is given where it ends well below the cells' lowest transitions. The index is at 633 nm, from ε∞ in a finite field, with that spectrum's dispersion.", "check_against_measurements": {"summary": "Against measurements on dense films and bulk glasses of oxides and oxynitrides, this method's mean error, and its root-mean-square error in a change, were: density 1% low and 5% (45 cases); Young's modulus 18% low and 21% (29 cases); index 1% high and 3% (34 cases); dielectric constant κ 3% low and 37% (76 cases); Tauc gap 13% low and 23% (31 cases, and 1 with no value). Over amorphous materials of all sorts, they were 1% high and 2% for 50 bond lengths, and 1% high and 13% for 53 coordination numbers. No formation energy or thermal conductivity was compared.", "properties": {"density": {"bar": "met", "least_change_taken_as_resolved": "12%"}, "Young's modulus": {"bar": "missed, with an error in a change of 21% (23% among films), against a bar of 11% and 64% for predicting no change", "least_change_taken_as_resolved": "26%"}, "refractive index": {"bar": "missed, with an error in a change of 4.1% among films, against a bar of 3.5% and 19% for predicting no change", "least_change_taken_as_resolved": "7%"}, "dielectric constant κ": {"bar": "missed, with an error in a change of 37% (45% among films), against a bar of 15% and 90% for predicting no change", "least_change_taken_as_resolved": "45%"}, "Tauc gap": {"bar": "missed, with an error in a change of 23%, against a bar of 9% and 39% for predicting no change", "least_change_taken_as_resolved": "26%"}, "mean bond length": {"bar": "missed, with an error in a change of 2.7% among films, against a bar of 2% and 22% for predicting no change", "least_change_taken_as_resolved": "4%"}, "mean coordination number": {"bar": "missed, with an error in a change of 13% (15% among films), against a bar of 10% and 69% for predicting no change", "least_change_taken_as_resolved": "17%"}}}, "caution": "Some of these results are doubtful; see the notes after them.", "density_g_per_cm3": {"mean": 2.618, "standard_error": 0.04, "cells": 6}, "youngs_modulus_gpa": {"mean": 152.425, "standard_error": 9.913, "cells": 6}, "refractive_index": {"mean": 1.804, "standard_error": 0.01, "cells": 4}, "static_dielectric_constant": {"mean": 6.598, "standard_error": 0.134, "cells": 4}, "tauc_gap_ev": {"mean": 4.931, "standard_error": 0.058, "cells": 4}, "mean_coordination": {"mean": 3.779, "standard_error": 0.027, "cells": 6}, "mean_bond_length_angstrom": {"mean": 1.695, "standard_error": 0.006, "cells": 6}, "formation_energy_ev_per_atom": {"mean": -1.713, "standard_error": 0.007, "cells": 6}, "reuss_lower_bound_on_youngs_modulus_gpa": 144.356, "neighbours": {"B": {"N": {"number": 2.175, "median_distance_angstrom": 1.463}, "O": {"number": 0.762, "median_distance_angstrom": 1.379}}, "Mg": {"N": {"number": 2.88, "median_distance_angstrom": 2.135}, "O": {"number": 1.6, "median_distance_angstrom": 2.075}}, "N": {"B": {"number": 0.668, "median_distance_angstrom": 1.463}, "Mg": {"number": 0.351, "median_distance_angstrom": 2.135}, "Si": {"number": 2.098, "median_distance_angstrom": 1.73}}, "O": {"B": {"number": 0.338, "median_distance_angstrom": 1.379}, "Mg": {"number": 0.282, "median_distance_angstrom": 2.075}, "Si": {"number": 1.613, "median_distance_angstrom": 1.632}}, "Si": {"N": {"number": 2.606, "median_distance_angstrom": 1.73}, "O": {"number": 1.388, "median_distance_angstrom": 1.632}}}, "spectrum": {"note": "Near and below the gap it includes the defect states that so fast a quench leaves.", "photon_energy_ev": [3.9, 4.4, 4.9, 5.4, 5.9, 6.4, 6.9, 7.4, 7.9], "epsilon_2": [0.001, 0.004, 0.024, 0.106, 0.327, 0.682, 1.041, 1.479, 2.115]}, "notes_on_the_results": {"known_limit": "Over the 6 cells of amorphous Si₆₅B₂₅Mg₁₀ oxynitride with 59% N, 6 of the 63 B atoms have only two neighbours. The learned potential's fast quench often leaves such atoms, so boron's coordination here, and the properties that depend on it, needn't be a real glass's.", "remarks": ["HSE06's highest filled and lowest empty levels at Γ, which may be a defect's, lie 4.73, 4.84, 3.96, 4.49 eV apart in the cells. It puts the six levels on each side of the gap 0.92 eV further apart, on average, than r²SCAN does.", "Tauc's line is fitted to the cells' mean r²SCAN spectrum of independent electrons, raised by that much, where α is 30,000 to 200,000 cm⁻¹. α first reaches 10,000 cm⁻¹ at 5.25 eV and 100,000 cm⁻¹ at 6.40 eV.", "The cells' own indices are 1.797, 1.834, 1.790, 1.796, and those cells' mean density is 2.657 g/cm³."]}, "run_times": ["melt and quench on the learned potential PET-MAD-S 1.6 (with VASP's single points, to correct its pressure), 6 runs (97 to 102 atoms): 5,933 to 6,905 s each on 4 vCPUs (AMD EPYC).", "r²SCAN+rVV10 relaxation in VASP, 6 runs (97 to 102 atoms): 182 to 681 s each on 16 vCPUs (AMD EPYC, Intel Xeon).", "r²SCAN response to a field in VASP, 4 runs (97 to 102 atoms): 558 to 698 s each on 16 vCPUs (AMD EPYC, Intel Xeon).", "r²SCAN+rVV10 force constants in VASP, 4 runs (97 to 102 atoms): 345 to 783 s each on 16 vCPUs (AMD EPYC, Intel Xeon).", "r²SCAN+rVV10 elastic constants in VASP, 6 runs (97 to 102 atoms): 551 to 1,126 s each on 16 vCPUs (AMD EPYC, Intel Xeon).", "HSE06 levels in VASP, 4 runs (97 to 102 atoms): 68 to 148 s each on 16 vCPUs (AMD EPYC, Intel Xeon).", "r²SCAN optical spectrum in VASP, 4 runs (97 to 102 atoms): 353 to 598 s each on 16 vCPUs (AMD EPYC, Intel Xeon)."]}